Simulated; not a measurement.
{"series": "Loss of an alkene from X in SnX4, in the gas", "what_changes": "the ligand X", "about": "These values are gathered from the members' own records, and the series may have further members that aren't given here. A pair of members is compared in the methods that have both. The methods disagree on it if two put it in opposite orders, each by more than any stated margin, and it's otherwise too close to tell if one is within that margin. Signs are counted likewise. A percentage is null where the mean size is within the margin. Agreement between methods doesn't show that they're right.", "quantities": [{"quantity": "the reaction's enthalpy at 298 K, in kJ/mol", "methods_and_checks": ["Single points, in Gaussian bases, on PBE0-D3(BJ) structures, with shared vibrational and spin–orbit terms. CCSD(T) is in a triple-zeta basis, with MP2's correction to quadruple zeta. A member may never have been made. The check that follows covers only the members that are marked as within it. On 16 measured enthalpies of reductive elimination (of H2, CH4, SiH4 or a halogen, mostly from groups 13 and 14), ωB97M-V is off by a mean of 11 kJ/mol (3.7%), and passes the marks that were set beforehand."], "members": [{"member": "Sn(NHtBu)4 (X = NHtBu, tert-butylamido)", "ωB97M-V": 65.3, "PBE0-D3(BJ)": 69.0, "r²SCAN-D4": 60.2, "ωB97M(2)": 66.7}, {"member": "Sn(NEtMe)4 (X = NEtMe, ethylmethylamido)", "ωB97M-V": 83.0, "PBE0-D3(BJ)": 93.5, "r²SCAN-D4": 85.3, "ωB97M(2)": 82.6}, {"member": "Sn(NEt2)4 (X = NEt2, diethylamido)", "ωB97M-V": 75.7, "PBE0-D3(BJ)": 84.9, "r²SCAN-D4": 76.1, "ωB97M(2)": 74.8}, {"member": "Sn(NiPr2)4 (X = NiPr2, diisopropylamido)", "ωB97M-V": 28.2, "PBE0-D3(BJ)": 33.6, "r²SCAN-D4": 24.0, "ωB97M(2)": 27.7}, {"member": "Sn(OEt)4 (X = OEt, ethoxo)", "ωB97M-V": 57.6, "PBE0-D3(BJ)": 69.3, "r²SCAN-D4": 64.1, "ωB97M(2)": 58.7, "CCSD(T)": 53.4}, {"member": "Sn(OiPr)4 (X = OiPr, isopropoxo)", "ωB97M-V": 65.5, "PBE0-D3(BJ)": 71.8, "r²SCAN-D4": 67.4, "ωB97M(2)": 66.1}, {"member": "Sn(OtBu)4 (X = OtBu, tert-butoxo)", "ωB97M-V": 71.2, "PBE0-D3(BJ)": 72.3, "r²SCAN-D4": 69.8, "ωB97M(2)": 72.1}], "agreement": {"margin": 4.0, "all methods": {"on_each_member's_sign": {"agree": 7, "disagree": 0}, "on_each_pair's_order": {"agree": 14, "disagree": 0, "too_close_to_tell": 7}}, "PBE0-D3(BJ) against ωB97M-V": {"on_each_member's_sign": {"agree": 7, "disagree": 0}, "on_each_pair's_order": {"agree": 15, "disagree": 0, "too_close_to_tell": 6}, "mean_difference": 6.84, "mean_absolute_difference_as_percent_of_the_mean_size": 10.7, "mean_absolute_difference_in_changes_between_members_as_percent_of_their_mean_size": 23.8}, "r²SCAN-D4 against ωB97M-V": {"on_each_member's_sign": {"agree": 7, "disagree": 0}, "on_each_pair's_order": {"agree": 17, "disagree": 0, "too_close_to_tell": 4}, "mean_difference": 0.0571, "mean_absolute_difference_as_percent_of_the_mean_size": 4.9, "mean_absolute_difference_in_changes_between_members_as_percent_of_their_mean_size": 24.7}, "ωB97M(2) against ωB97M-V": {"on_each_member's_sign": {"agree": 7, "disagree": 0}, "on_each_pair's_order": {"agree": 19, "disagree": 0, "too_close_to_tell": 2}, "mean_difference": 0.314, "mean_absolute_difference_as_percent_of_the_mean_size": 1.3, "mean_absolute_difference_in_changes_between_members_as_percent_of_their_mean_size": 5.5}}}, {"quantity": "the saddle point's enthalpy over the separate reactants at 298 K, in kJ/mol", "methods_and_checks": ["Single points, in Gaussian bases, on PBE0-D3(BJ) structures, with shared vibrational and spin–orbit terms. CCSD(T) is in a triple-zeta basis, with MP2's correction to quadruple zeta. A member may never have been made. The check that follows covers only the members that are marked as within it. A check on 9 measured activation energies (of β-hydride elimination from alkyls of B, Al and Ga, and of the decay of SiH4, Si2H6 and GeH4) missed its marks, as only 5 gave a saddle in PBE0. With ωB97M-V added for such saddles, 9 of the same cases give one, and ωB97M-V is off by a mean of 10 kJ/mol (6.3%), and most on Si2H6, whose saddle lies under its products. Its changes between like molecules are 83% off, and too few are clear for a verdict."], "members": [{"member": "Sn(NHtBu)4 (X = NHtBu, tert-butylamido)", "ωB97M-V": 266.0, "PBE0-D3(BJ)": 256.9, "r²SCAN-D4": 252.8, "ωB97M(2)": 268.4}, {"member": "Sn(NEtMe)4 (X = NEtMe, ethylmethylamido)", "ωB97M-V": 264.6, "PBE0-D3(BJ)": 251.8, "r²SCAN-D4": 244.5, "ωB97M(2)": 261.1}, {"member": "Sn(NEt2)4 (X = NEt2, diethylamido)", "ωB97M-V": 262.2, "PBE0-D3(BJ)": 252.0, "r²SCAN-D4": 245.9, "ωB97M(2)": 262.2}, {"member": "Sn(NiPr2)4 (X = NiPr2, diisopropylamido)", "ωB97M-V": 260.1, "PBE0-D3(BJ)": 251.3, "r²SCAN-D4": 244.4, "ωB97M(2)": 260.6}, {"member": "Sn(OEt)4 (X = OEt, ethoxo)", "ωB97M-V": 253.1, "PBE0-D3(BJ)": 247.3, "r²SCAN-D4": 233.3, "ωB97M(2)": 251.4, "CCSD(T)": 253.7}, {"member": "Sn(OiPr)4 (X = OiPr, isopropoxo)", "ωB97M-V": 246.5, "PBE0-D3(BJ)": 238.9, "r²SCAN-D4": 223.5, "ωB97M(2)": 244.5}, {"member": "Sn(OtBu)4 (X = OtBu, tert-butoxo)", "ωB97M-V": 236.3, "PBE0-D3(BJ)": 226.7, "r²SCAN-D4": 211.1, "ωB97M(2)": 235.3}], "agreement": {"margin": 4.0, "all methods": {"on_each_member's_sign": {"agree": 7, "disagree": 0}, "on_each_pair's_order": {"agree": 15, "disagree": 0, "too_close_to_tell": 6}}, "PBE0-D3(BJ) against ωB97M-V": {"on_each_member's_sign": {"agree": 7, "disagree": 0}, "on_each_pair's_order": {"agree": 15, "disagree": 0, "too_close_to_tell": 6}, "mean_difference": -9.13, "mean_absolute_difference_as_percent_of_the_mean_size": 3.6, "mean_absolute_difference_in_changes_between_members_as_percent_of_their_mean_size": 20.1}, "r²SCAN-D4 against ωB97M-V": {"on_each_member's_sign": {"agree": 7, "disagree": 0}, "on_each_pair's_order": {"agree": 16, "disagree": 0, "too_close_to_tell": 5}, "mean_difference": -19.0, "mean_absolute_difference_as_percent_of_the_mean_size": 7.5, "mean_absolute_difference_in_changes_between_members_as_percent_of_their_mean_size": 40.5}, "ωB97M(2) against ωB97M-V": {"on_each_member's_sign": {"agree": 7, "disagree": 0}, "on_each_pair's_order": {"agree": 16, "disagree": 0, "too_close_to_tell": 5}, "mean_difference": -0.757, "mean_absolute_difference_as_percent_of_the_mean_size": 0.6, "mean_absolute_difference_in_changes_between_members_as_percent_of_their_mean_size": 18.2}}}]}